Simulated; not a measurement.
{"formula": "KCe(SO4)2·H2O", "space_group": "P2_1/c", "property": "orbital make-up of the electronic states", "method": {"name": "r²SCAN+U (U = 1 eV on Ce), with Löwdin's projections of the states", "program": "dft", "known_error": "We haven't tested it with a U on an f shell, and without a U another choice of orbitals often changes a share by 10 to 60% of itself, and typically moves a centre by 0.1 eV, or by 0.3 for an early metal's d and 0.7 for a metal's p."}, "notes": ["The DFT code projects the states on free atoms' orbitals, made orthogonal by Löwdin's method, and our own script averages over energy, so counts and shares are approximate.", "A shell's centre is the mean energy of the middle 80% of its filled states, over all its element's atoms, and its marks are the means around their 10% and 90% points. Its count includes its share of the bonds, so a formally empty shell has one too.", "What a shell has below the lowest energy that is counted, as in the 2s bands of N, O and F, is left out, so its count can be short.", "Energies are from the valence-band top, and states are counted down to −12 eV, or −17 for K 3p. A shell may have gaps between its marks, so its centre is a mean and needn't be a level. Weight in a distant band can pull a mark far out, and the centre too.", "The U lowers the filled states of the shell that it acts on and raises the empty ones, so these figures depend on its size.", "The shares of the highest filled and the lowest empty state are means over any states that are degenerate with them. Those within 0.3 eV can differ, since a flatter band nearby can outweigh that state.", "Most metals' empty p shells aren't projected on, so their neighbours' counts and shares take in part of that weight.", "The d shell of Ce is wide enough to take in part of the neighbours' states, so its weight in the filled states can be too high.", "These states are calculated without spin–orbit coupling, which would split Ce 4f.", "The remaining notes are on the crystal's structure and ground state.", "In our tests on UO₂, CeO₂ and CeF₃, the gap in r²SCAN+U was about 1 to 3 eV too narrow (against the measured gaps in Chen and Kaltsoyannis, J. Phys. Chem. C 126, 11426, 2022; Lukens et al., Chemical Science, 2023; and Itoh et al., Journal of Luminescence, 2009).", "r²SCAN+U can choose the wrong magnetic order, or give one to a crystal that really has none."], "caution": "The crystal's structure or ground state is in some doubt; see the notes after the results.", "structure": {"cell": {"a": 10.151, "b": 8.525, "c": 10.329, "beta": 118.29}, "sites": [["K", "4e", 0.2153, 0.183, 0.1916], ["Ce", "4e", 0.2654, 0.6625, 0.0387], ["H", "4e", 0.2701, 0.5129, 0.4219], ["H", "4e", 0.3975, 0.0125, 0.0826], ["S", "4e", 0.0444, 0.6318, 0.1766], ["S", "4e", 0.4827, 0.689, 0.8939], ["O", "4e", 0.0447, 0.7458, 0.068], ["O", "4e", 0.064, 0.7117, 0.3108], ["O", "4e", 0.0998, 0.0483, 0.3869], ["O", "4e", 0.172, 0.5227, 0.2115], ["O", "4e", 0.3003, 0.5373, 0.5246], ["O", "4e", 0.3326, 0.6142, 0.83], ["O", "4e", 0.4049, 0.0833, 0.6103], ["O", "4e", 0.4724, 0.6709, 0.3037], ["O", "4e", 0.4765, 0.2354, 0.454]], "relaxed_in": "r²SCAN+U (U = 1 eV on Ce)", "starting_structure": "a measured one from the Crystallography Open Database"}, "values": {"filled_shells": {"K 3p": {"electrons_per_atom": 6.0, "centre_eV": -13.04, "lower_mark_eV": -13.1, "upper_mark_eV": -13.0}, "Ce 5d": {"electrons_per_atom": 1.1, "centre_eV": -5.99, "lower_mark_eV": -9.5, "upper_mark_eV": -3.0}, "Ce 4f": {"electrons_per_atom": 1.2, "centre_eV": -0.2, "lower_mark_eV": -3.3, "upper_mark_eV": 0.0}, "H 1s": {"electrons_per_atom": 0.4, "centre_eV": -9.02, "lower_mark_eV": -10.0, "upper_mark_eV": -6.2}, "S 3p": {"electrons_per_atom": 1.2, "centre_eV": -8.17, "lower_mark_eV": -8.5, "upper_mark_eV": -6.7}, "O 2p": {"electrons_per_atom": 4.8, "centre_eV": -4.98, "lower_mark_eV": -8.8, "upper_mark_eV": -2.6}}, "shares_within_0.3_eV_of_the_valence_band_top_percent": {"Ce 4f": 98, "O 2p": 1}, "shares_within_0.3_eV_of_the_conduction_band_bottom_percent": {"Ce 4f": 98, "O 2p": 1, "Ce 5d": 1}, "shares_of_the_highest_filled_state_percent": {"Ce 4f": 97, "O 2p": 2}, "shares_of_the_lowest_empty_state_percent": {"Ce 4f": 99, "O 2p": 1}, "other_spins_edge_below_the_valence_band_top_eV": 2.31, "other_spins_edge_above_the_conduction_band_bottom_eV": 0.88, "top_and_bottom_have_opposite_spins": false}, "ground_state": {"method": "r²SCAN+U", "program": "dft", "energy_above_hull_meV_per_atom": 3, "magnetic_order": "ferromagnetic", "kind_of_order_is_decided_in_this_method": false}, "notes_on_the_results": {"notes": ["The highest energy at which K 3p holds most of the states is −12.97 eV, and the next band begins 1.75 eV above that.", "The remaining notes are on the crystal's structure and ground state.", "The magnetic order is undecided, since the lowest states are too close to rank with confidence.", "The electrons with a U may settle in several states, and this is the lowest that a search found in this cell."]}, "run_times": {"this_property": ["r²SCAN+U single point with density of states (60 atoms, 3×3×3 k-mesh, 294-point k-mesh for the density of states, spin-polarised): 8.8 min on 16 vCPUs (AMD EPYC)."]}}